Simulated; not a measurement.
{"title": "Selective deposition: the packing of a layer of Hacac [acetylacetone (enol)] on wurtzite CoO(0001) with 5.7 bridging OH per nm² (a model of cobalt's native oxide)", "series": [{"series": "Selective deposition: a layer of Hacac [acetylacetone (enol)] on each surface", "what_changes": "the surface"}, {"series": "Selective deposition: a layer of each inhibitor on wurtzite CoO(0001) with 5.7 bridging OH per nm² (a model of cobalt's native oxide)", "what_changes": "the inhibitor"}], "layer": "a layer of C₅H₇O₂ from Hacac, held by O–Co bonds, in place of some of the face's OH", "equation": "Hacac + OH* → C₅H₇O₂* + H₂O", "notation": "A star marks what is bound to the surface.", "method": {"slab": "The slab was cut from the bulk crystal, with 3 bilayers, an OH across each pair of top Co, and H on half of its back's O, so that every Co is Co(II) with four bonds. The whole slab was relaxed, and its lowest bilayer then held. An anneal with a learned potential moved half of the OH to other pairs, which r²SCAN+rVV10 found lower. Its moments are opposed, in the lowest collinear order that a search found, and its lattice is kept hexagonal. For this record DFT relaxed all but the 40 held atoms of the slab's 120 (Co₄₈H₁₆O₅₆), in a periodic cell of 12.74 by 12.74 Å at 120° (1.40 nm²) that is 27.5 Å high.", "dft": "Plane-wave PAW DFT, with a cutoff of 540 eV (around which the plane waves fade out), the Γ point alone, Gaussian smearing of 0.01 eV and a dipole correction. Each gas is one molecule in a box, at the same cutoff. Structures were converged on r²SCAN+rVV10's own forces, nearly always to 0.04 eV/Å, and to 0.1 unless a doubt says otherwise, by our optimiser, in which a learned potential only chooses the next point. Each energy is then a single point with a search for lower electronic states, magnetic ones included. That search keeps the slab's magnetic order. The values in HSE06-D3(BJ), optB88-vdW and rev-vdW-DF2 are such single points on r²SCAN+rVV10's structures, and not those methods' own minima or saddles.", "form": "Its form is the product of a first reaction on the clean face: condensation of its O–H with the face's O–H group. Our rule on r²SCAN+rVV10's rates picked it as the likeliest to last, of the forms that were calculated.", "search": "Molecules were added one at a time, from 405 starts in all, which the potential PET-MAD (PET-MAD-S 1.6, learned from r²SCAN without spin), with D3(BJ) added, relaxed and ranked. In that search each took the lowest site that was left, and the earlier ones kept theirs, though DFT may have preferred other sites at each coverage. The best were also annealed from 450 K with a second learned potential. At each listed coverage DFT took a few steps from the best few of each search, and relaxed the lowest. A lower packing may exist."}, "known_errors": ["This method's transition states missed our check against measurements: r²SCAN+rVV10 put 18 of 19, mostly of small molecules on silicon and metals, lower against the gas than experiments do, and was off by 0.38 eV on average (76% of their mean size, or 3.7 decades in a rate at 250 °C), and rev-vdW-DF2 by 0.30 eV (59%). A second check judged r²SCAN+rVV10's mean errors by pass marks that we fixed beforehand. Its measurements are mostly of small molecules, and its desorptions mostly of weakly bound ones, near 200 K. The 55 free-energy barriers to desorption from metals were 22% off, mostly too high, which passes, but is no better than guessing one value for all (rev-vdW-DF2 was 30% off, mostly too low, and misses). Without Au and Ag r²SCAN+rVV10's error is 32%, which would miss. The 31 on bare oxides and graphite were 18% off, which passes (rev-vdW-DF2 was 29% off, and misses). The 20 prefactors of desorption were 1.5 decades off, mostly too high, which only just passes, but is no better than guessing one value for all. The 16 free-energy barriers to a first reaction on metals were 26% off, mostly too low, which misses (rev-vdW-DF2 was 26% off, mostly too low, and misses). The 14 free-energy barriers to a layer's decomposition on metals were 51% off, mostly too high, which misses, and is no better than guessing one value for all (rev-vdW-DF2 was 50% off, and misses). The worst was four times too high, in a perfect layer that left its fragments no free site, and 3 more layers gave no value. The 10 chances that a precursor reacts at a collision were 4.2 decades off, too high in 8, which misses, and is no better than guessing one value for all (rev-vdW-DF2 was 4.0 decades off, too high in 8, and misses). About half of those references are our estimates from the dose that saturates a face, whereas the calculation is for its best site. The 12 chances that H₂ or CH₄ reacts at a collision with a metal were 1.6 decades off, too high in 12, which passes (rev-vdW-DF2 was 1.0 decades off, too high in 10, and passes). The 43 full layers' densities were 27% off, which misses. On metals the outcome was right for 42 of 43 molecules that react on heating, and 18 of 27 that leave whole, which misses. Another 5 of its slowest cases hadn't ended. No rate was checked for a precursor of Mo, Ru or Hf, on a native oxide, or for any precursor on a layer.", "Of 30 random early layers that were searched again, twice as hard and from another seed, 28 (nine on conductors) were compared in r²SCAN+rVV10, as the other two had since been given another form. The full layer's count changed in 10 (36%), by one molecule in seven and by two in three, so its density is rough. At the same coverage the mean energy of adding moved by 0.05 eV on average (4% of its mean size), either way. The first molecule's moved by over 0.1 eV in five, and by 0.69 eV (32%) at most.", "A real native oxide is disordered, has the metal beneath it, and is closer to Co(OH)₂ and rock-salt CoO, whose Co has six bonds. Wurtzite stands in for those because a rock-salt slab had several orbital states within about 0.1 eV, between which repeated runs differed. No Hubbard U is applied to Co.", "Every molecule takes one form, that of the first on the clean face, and counts only if it lies about as close to the face as that. Later reactions, such as further bonds to the face or cross-links, are left out, as are the barriers to adding each molecule. The cell holds a whole number of molecules, so the density comes in steps of 0.71 per nm². A real layer has disorder and gaps that so small a cell can't show.", "Energies are electronic ones, extrapolated to no smearing, with no zero-point, thermal or entropy terms and no spin–orbit coupling. They hold for this slab and coverage, and the slab's size wasn't varied for this case.", "These are calculated steps on ideal slabs, and no forecast of whether or where a film grows, even where the methods agree. A rule that we built on such steps called 22 of 50 published cases of selective deposition rightly (44%), where always saying “no selectivity” gets 25.", "On the cobalt oxide, rev-vdW-DF2 and optB88-vdW nearly close the slab's gap (to 0.1 and 0.2 eV, against 0.9 in r²SCAN+rVV10 and 2.6 in HSE06-D3(BJ)), so their values there deserve less trust. For two layers' loss by heat they put the products 0.4 to 1.1 eV (18 to 36%) below r²SCAN+rVV10's, where HSE06-D3(BJ) put them 0.3 eV above."], "coverages": {"about": "An energy of adding is the equation's, for each molecule that was added since the row before, and is negative where that is favourable. Heights are those of each molecule's top atom above the clean face's four highest heavy atoms. The hidden share and the widest opening (a circle's diameter) are of the molecules' van der Waals spheres, seen from straight above. The spacing is the mean distance to the nearest molecule's foot. Charges are Bader's, for each molecule's largest fragment. All but the energies are r²SCAN+rVV10's.", "in_order": [{"molecules": 0, "per_nm2": 0.0, "protons_on_the_face": {"O–H": 8}, "dipole_e_Å": -0.71, "cell's_moment_muB": 0.0, "levels_from_the_vacuum_eV": {"highest_filled": -4.2, "lowest_empty": -3.26}}, {"molecules": 1, "per_nm2": 0.7, "energy_of_adding_eV": {"r²SCAN+rVV10": -0.88, "rev-vdW-DF2": -0.65, "optB88-vdW": -0.84, "HSE06-D3(BJ)": -0.86}, "bonds_to_the_face": {"O–Co": {"for_each_molecule": 2.0, "mean_Å": 2.0}}, "heights_Å": [3.5], "spacing_Å": 12.7, "hidden_share": 0.22, "widest_opening_Å": 8.7, "charge_e": -0.76, "protons_on_the_face": {"O–H": 7}, "dipole_e_Å": -0.38, "cell's_moment_muB": 0.0, "levels_from_the_vacuum_eV": {"highest_filled": -3.75, "lowest_empty": -2.82}}, {"molecules": 2, "per_nm2": 1.4, "bonds_to_the_face": {"O–Co": {"for_each_molecule": 2.5, "mean_Å": 2.04}}, "heights_Å": [3.4, 3.7], "spacing_Å": 3.2, "hidden_share": 0.44, "widest_opening_Å": 5.4, "charge_e": -0.77, "protons_on_the_face": {"O–H": 6}, "dipole_e_Å": -0.08, "cell's_moment_muB": 0.0, "levels_from_the_vacuum_eV": {"highest_filled": -3.41, "lowest_empty": -2.43}}, {"molecules": 3, "per_nm2": 2.1, "bonds_to_the_face": {"O–Co": {"for_each_molecule": 2.3, "mean_Å": 2.04}}, "heights_Å": [3.2, 3.5, 3.6], "spacing_Å": 3.7, "hidden_share": 0.66, "widest_opening_Å": 4.8, "charge_e": -0.79, "protons_on_the_face": {"O–H": 5}, "dipole_e_Å": 0.15, "cell's_moment_muB": 0.0, "levels_from_the_vacuum_eV": {"highest_filled": -3.11, "lowest_empty": -2.12}}, {"molecules": 4, "per_nm2": 2.8, "is": "the full layer", "bonds_to_the_face": {"O–Co": {"for_each_molecule": 2.5, "mean_Å": 2.08}}, "hydrogen_bonds": {"the face's O–H to its O": {"for_each_molecule": 0.2, "mean_Å": 2.0}}, "heights_Å": [3.2, 3.3, 3.4, 4.0], "spacing_Å": 3.9, "hidden_share": 0.83, "widest_opening_Å": 2.5, "charge_e": -0.8, "protons_on_the_face": {"O–H": 4}, "dipole_e_Å": 0.36, "cell's_moment_muB": 0.0, "levels_from_the_vacuum_eV": {"highest_filled": -2.84, "lowest_empty": -1.88}}, {"molecules": 5, "per_nm2": 3.6, "is": "one more than the full layer", "bonds_to_the_face": {"O–Co": {"for_each_molecule": 2.6, "mean_Å": 2.1}}, "heights_Å": [3.3, 3.4, 3.5, 3.7, 4.0], "spacing_Å": 4.2, "hidden_share": 0.93, "widest_opening_Å": 1.5, "charge_e": -0.8, "protons_on_the_face": {"O–H": 3}, "dipole_e_Å": 0.52, "cell's_moment_muB": 0.0, "levels_from_the_vacuum_eV": {"highest_filled": -2.66, "lowest_empty": -1.67}}]}, "full_layer": {"criterion": "By our own criterion the layer is full once further molecules would each gain over 0.9 eV less than the first, on average. That is, roughly and within bounds of our own, how much more weakly a molecule could bind and still be taken up and stay at 200 °C.", "molecules": 4, "per_nm2": 2.8, "count_by_each_method_among_the_listed_coverages": {"r²SCAN+rVV10": 4, "rev-vdW-DF2": 4, "optB88-vdW": 4, "HSE06-D3(BJ)": 4}}, "values": [{"quantity": "the energy of adding the first molecule", "eV": {"r²SCAN+rVV10": -0.88, "rev-vdW-DF2": -0.65, "optB88-vdW": -0.84, "HSE06-D3(BJ)": -0.86}, "agreement": "The slab's 4 methods with dispersion agree on the sign, and span 0.23 eV, or 26% of r²SCAN+rVV10's value."}, {"quantity": "the mean energy of adding a molecule, up to the full layer", "eV": {"r²SCAN+rVV10": -0.85, "rev-vdW-DF2": -0.59, "optB88-vdW": -0.82, "HSE06-D3(BJ)": -0.81}, "agreement": "The slab's 4 methods with dispersion agree on the sign, and span 0.26 eV, or 31% of r²SCAN+rVV10's value."}], "structure": {"about": "The full layer as r²SCAN+rVV10 relaxed it, in Å, without the hydrogens on carbon. The vacuum lies along +z.", "cell_in_the_plane": [[12.74, 0.0], [-6.37, 11.03]], "molecules": ["C 11.50 3.29 16.62; C 10.39 2.83 15.72; O 10.67 2.67 14.49; C 9.12 2.63 16.28; C 7.93 2.36 15.58; C 6.64 2.26 16.32; O 7.87 2.24 14.31", "C 2.78 6.26 16.45; C 3.95 5.77 15.64; O 3.67 5.23 14.53; C 5.26 5.98 16.13; C 6.45 5.65 15.46; C 7.78 5.96 16.08; O 6.47 5.07 14.32", "C -2.86 13.86 17.33; C -3.07 12.91 16.18; O -2.75 13.32 15.02; C -3.69 11.69 16.48; C -4.07 10.74 15.52; C -4.78 9.49 15.92; O -3.82 10.89 14.28", "C 4.42 10.56 16.35; C 3.12 10.49 15.59; O 3.17 10.71 14.34; C 1.95 10.15 16.29; C 0.65 10.06 15.76; C -0.48 9.75 16.70; O 0.35 10.25 14.54"], "atoms_of_the_face_that_they_are_bonded_to": "Co -4.78 10.25 12.63; Co 3.21 1.72 13.09; Co 6.49 1.73 12.83; Co 4.79 4.51 13.00; Co 1.54 10.02 12.90; Co 9.52 1.83 13.01; Co 7.79 4.67 12.80; Co 4.66 10.13 12.95"}, "run_times": ["search for a layer's packing with the learned potential PET-MAD and D3(BJ), 6 runs (134 to 204 atoms): 403 to 740 s each on 32 vCPUs (AMD EPYC, Intel Xeon).", "r²SCAN+rVV10 relaxation, with the learned potential PET-MAD, given Zn for Co, choosing the steps, 3 runs (120 to 156 atoms): 350 to 1,105 s each on 16 vCPUs (AMD EPYC).", "r²SCAN+rVV10 single point, with a search for lower electronic states, 8 runs (120 to 180 atoms): 402 to 637 s each on 16 vCPUs (AMD EPYC, Intel Xeon).", "anneals by molecular dynamics, and relaxations with a learned potential, and not DFT, 5 runs (132 to 180 atoms): 49 to 130 s each on one shared H100.", "r²SCAN+rVV10 start of a relaxation, with the learned potential PET-MAD, given Zn for Co, choosing the steps, 25 runs (132 to 180 atoms): 548 to 1,188 s each on 16 vCPUs (AMD EPYC, Intel Xeon).", "r²SCAN+rVV10 relaxation of a molecule in the DFT code, with the learned potential PET-MAD choosing the steps, 2 runs (3 to 15 atoms): 23 to 35 s each on 8 vCPUs (AMD EPYC).", "r²SCAN+rVV10 single point of a molecule in the DFT code, with a search for lower electronic states, 2 runs (3 to 15 atoms): 24 to 32 s each on 8 vCPUs (AMD EPYC).", "search for a layer's weakest molecule with the learned potential PET-MAD and D3(BJ) (176 atoms): 93 s on 16 vCPUs (AMD EPYC).", "rev-vdW-DF2 single point, with a search for lower electronic states, 6 runs (120 to 180 atoms): 156 to 474 s each on 16 vCPUs (AMD EPYC, Intel Xeon).", "optB88-vdW single point, with a search for lower electronic states, 6 runs (120 to 180 atoms): 144 to 313 s each on 16 vCPUs (AMD EPYC, Intel Xeon).", "HSE06-D3(BJ) single point, with a search for lower electronic states, 6 runs (120 to 180 atoms): 35 to 64 s each on one H200.", "rev-vdW-DF2 single point of a molecule in the DFT code, with a search for lower electronic states, 2 runs (3 to 15 atoms): 19 to 20 s each on 8 vCPUs (AMD EPYC).", "optB88-vdW single point of a molecule in the DFT code, with a search for lower electronic states, 2 runs (3 to 15 atoms): 18 to 19 s each on 8 vCPUs (AMD EPYC).", "HSE06-D3(BJ) single point of a molecule in the DFT code, with a search for lower electronic states, 2 runs (3 to 15 atoms): 18 to 26 s each on 8 vCPUs (AMD EPYC)."]}